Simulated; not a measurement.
{"formula": "HfSnO3", "space_group": "R-3", "property": "band gap", "method": {"name": "HSE06, without phonons or spin–orbit coupling, but for the values that name the coupling", "program": "dft", "known_error": "In our tests on 31 oxides and halides of Zn, Cd, Ga, In, Ge, Sn or Sb, HSE06's gap was nearly always narrower than the measured one, by 0.55 eV on average."}, "notes": ["HSE06's band edges were sought on its k-mesh, at points where the ground state's bands lie at or near their edges, and where its own levels pointed to a narrower gap. So a place that symmetry doesn't fix is usually taken from those bands, and is only rough.", "The change that spin–orbit coupling makes to the gap is from HSE06 made self-consistent with it.", "Coordinates of k are in the reciprocal axes of the conventional cell."], "caution": "The crystal's structure or ground state is in some doubt; see the notes after the results.", "values": {"band_gap_eV": 3.03, "gap_type": "indirect", "valence_top_at": "Γ", "conduction_bottom_at": "near k = (0.33, 0.25, 0.13)", "least_direct_gap_eV": 4.11, "least_direct_gap_at": "Γ", "band_gap_with_spin_orbit_eV": 3.02, "least_direct_gap_with_spin_orbit_eV": 3.98}, "structure": {"cell": {"a": 5.376, "c": 20.384}, "sites": [["Hf", "6c", 0, 0, 0.1674], ["Sn", "6c", 0, 0, 0.3921], ["O", "18f", 0.0014, 0.3442, 0.5539]], "relaxed_in": "r²SCAN+rVV10", "starting_structure": "a calculated one from the Materials Project"}, "ground_state": {"method": "r²SCAN+rVV10", "program": "dft", "energy_above_hull_meV_per_atom": 149, "band_gap_eV": 2.45, "band_gap_with_spin_orbit_eV": 2.43, "magnetic_order": "none"}, "notes_on_the_results": {"notes": ["The remaining notes are on the crystal's structure and ground state.", "Learned potentials relaxed some other structures of this formula and put them higher, and DFT didn't calculate them, so one may still be lower."]}, "run_times": {"this_property": ["HSE06 single point with band energies, 2 runs (10 atoms): 12 s (25 k-points, bands at 1 k-point) and 25 s (81 k-points, bands at 4 k-points) on 16 vCPUs (AMD EPYC).", "HSE06+SOC single point with band energies (10 atoms, 25 k-points, bands at 1 k-point): 72 s on 16 vCPUs (AMD EPYC).", "Together these used 29 vCPU-minutes."]}}